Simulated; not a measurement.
{"formula": "CaSO4·2H2O", "space_group": "C2/c", "property": "large polarons", "method": {"name": "r²SCAN+rVV10, by Fröhlich's model and Feynman's solution of it, from the band masses, the Born charges and the vibrations at Γ, with the response to a field in r²SCAN", "program": "dft", "known_error": "In our tests on six simple semiconductors and halides, the electrons' coupling lay within 20% of the value that follows from measurements in five (listed by Devreese, arXiv:cond-mat/0004497) and was half of it in CuCl (whose measured phonon we took from memory), and holes, edges of d or f bands and compounds of Pb, Bi or Po weren't tested."}, "notes": ["The remaining notes are on the crystal's structure and ground state.", "The gap in r²SCAN+rVV10 is typically 20 to 30% too narrow, by our tests."], "caution": "Some of these results are doubtful; see the notes after them.", "structure": {"cell": {"a": 5.602, "b": 15.268, "c": 6.236, "beta": 116.23}, "sites": [["Ca", "4e", 0, 0.174, 0.25], ["H", "8f", -0.0216, 0.4248, 0.0391], ["H", "8f", 0.2455, 0.4975, 0.5171], ["S", "4e", 0, 0.8303, 0.25], ["O", "8f", 0.1502, 0.2259, 0.6576], ["O", "8f", 0.1842, 0.1157, 0.9531], ["O", "8f", 0.2112, 0.4352, 0.521]], "relaxed_in": "r²SCAN+rVV10", "starting_structure": "a calculated one from the Materials Project"}, "values": {"electron_frohlich_coupling": null, "electron_polaron_binding_meV": null, "electron_polaron_mass_m_e": null, "hole_frohlich_coupling": null, "hole_polaron_binding_meV": null, "hole_polaron_mass_m_e": null, "mean_longitudinal_polar_phonon_meV": null}, "ground_state": {"method": "r²SCAN+rVV10", "program": "dft", "energy_above_hull_meV_per_atom": 19, "magnetic_order": "none"}, "notes_on_the_results": {"notes": ["A vibration at Γ is imaginary, at 92i cm⁻¹, so the crystal would distort. That vibration's kinetic energy is 64% O and 34% H. The model can't be solved with that vibration. ε∞, which doesn't depend on the vibrations, is 2.41.", "The remaining notes are on the crystal's structure and ground state.", "Another structure of this formula, a measured one (COD 2300258) in space group C2/c too but with its atoms arranged differently, lies 17 meV per atom below the crystal."]}, "run_times": {"this_property": ["r²SCAN+rVV10 finite-difference Γ-point phonons with their ground state (24 atoms, 40 k-points): 3.4 min on 16 vCPUs (Intel Xeon).", "r²SCAN DFPT permittivity and Born charges with their ground state (24 atoms, 40 k-points, further k-points of its own for the field's response): 15 s on 16 vCPUs (AMD EPYC).", "r²SCAN+rVV10 single point with band energies (24 atoms, 40 k-points, bands at 105 k-points): 15 s on 16 vCPUs (Intel Xeon).", "r²SCAN+rVV10 single point with band energies, 3 runs (24 atoms, 40 k-points, bands at 7 k-points): 15 to 19 s each on 4 vCPUs (Intel Xeon), summing to 51 s.", "Together these used 66 vCPU-minutes."]}}